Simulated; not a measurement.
{"formula": "MgB2O(OH)6", "space_group": "P4_2/n", "property": "spin–orbit splittings at the band edges", "method": {"name": "r²SCAN with spin–orbit coupling", "program": "dft", "known_error": "In our tests on 11 semiconductors with no atom heavier than tellurium, r²SCAN's split-off energies were typically 5% under the measured ones (in Carrier and Wei, arXiv:cond-mat/0403409), while its gaps are usually too narrow, and its spin splittings have had only one test against measurement (Sakano et al., arXiv:1205.3005)."}, "notes": ["The bands, and so the gap, were made self-consistent with spin–orbit coupling, with no atom moved.", "The crystal has an inversion, which with time reversal keeps every level twofold, so no band's spins are split.", "The remaining notes are on the crystal's structure and ground state.", "A measured crystal that otherwise matches it is reported with a distortion to a lower symmetry, which the calculated one lacks.", "The gap in r²SCAN is typically 20 to 30% too narrow, by our tests."], "values": {"r²SCAN_gap_without_the_coupling_eV": 6.34, "r²SCAN_gap_with_the_coupling_eV": 6.34, "valence_top_at": "A", "conduction_bottom_at": "Γ", "valence_spin_splitting_meV": 0, "valence_spin_splitting_coefficient_α_eV_Å": 0, "conduction_spin_splitting_meV": 0, "conduction_spin_splitting_coefficient_α_eV_Å": 0}, "structure": {"origin_choice": 2, "cell": {"a": 7.59, "c": 8.16}, "sites": [["Mg", "4c", 0, 0, 0], ["H", "8g", 0.0569, 0.1209, 0.295], ["H", "8g", 0.1131, 0.1521, 0.5607], ["H", "8g", 0.115, 0.7132, 0.098], ["B", "8g", 0.1302, 0.6372, 0.8568], ["O", "4e", 0.75, 0.25, 0.2325], ["O", "8g", 0.0125, 0.4093, 0.2587], ["O", "8g", 0.0149, 0.2315, 0.5822], ["O", "8g", 0.0444, 0.7311, 0.9982]], "relaxed_in": "r²SCAN", "starting_structure": "a measured one from the Crystallography Open Database"}, "ground_state": {"method": "r²SCAN", "program": "dft", "energy_above_hull_meV_per_atom": 0, "magnetic_order": "none"}, "notes_on_the_results": {"notes": ["Without the coupling, neither edge is a threefold level that lies clear of the other bands, so no split-off energy is given.", "The remaining notes are on the crystal's structure and ground state.", "The crystal's relaxation began in space group P4_2 with 64 atoms in the primitive cell, and ended within 0.03 Å of the higher symmetry of space group P4_2/n."]}, "run_times": {"this_property": ["r²SCAN+SOC single point with band energies (64 atoms, 3×3×3 k-mesh, with a search for the band edges over many further k-points): 25 s on 16 vCPUs (AMD EPYC)."]}}